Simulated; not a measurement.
{"formula": "C18H16MnN5O4", "space_group": "P-1", "property": "phonon spectrum", "method": {"name": "harmonic phonons by finite displacements in r²SCAN+rVV10", "program": "The DFT code for the forces and phonopy 4.13 for the interpolation, with our own scripts for the force constants and sums", "known_error": "In our tests of r²SCAN on magnetic insulators, mostly with a U, the highest optical frequency at Γ, without any longitudinal shift, was typically 1% from the measured one and at worst 35% (17 crystals), and the entropy, which lacks the spins' part, up to 22% too low (4)."}, "notes": ["The force constants are from frozen waves at 8 distinct wavevectors, on a superlattice that is at least 12 Å across.", "The LO–TO splitting is from Born charges and ε∞ found by perturbation theory with PBEsol+U, on the crystal as relaxed in PBEsol+U, with a U of 3.9 eV on Mn, so the longitudinal modes and the highest frequency are less sure than the rest.", "The sums over the modes are given whether or not the crystal survives to each temperature, and leave out anharmonicity, thermal expansion and the spins' part.", "An instability between the calculated wavevectors could be missed, as could a weak one to a uniform strain.", "The Debye temperature is that of a Debye spectrum with the same mean frequency, and can lie far from the usual one, which rests on the sound waves.", "The dispersion's lines are in the reciprocal axes of the conventional cell, and run from Γ up to the wave that doubles the primitive cell. A point with * is interpolated, which is least sure for the lowest branches, and can make a real mode imaginary. At ζ = 0 the longitudinal modes have their shift for that direction. Only the lowest and the highest modes are listed, and … stands for the rest.", "Wavevectors q are in the reciprocal axes of the conventional cell.", "The remaining notes are on the crystal's structure and ground state.", "r²SCAN makes azides too stable beside N₂. So an azide can seem stable though the real one would release energy by giving off N₂.", "Without a U, the gap in r²SCAN+rVV10 of a compound with moments on an open d shell can be several times too narrow.", "r²SCAN+rVV10 can choose the wrong magnetic order, or give one to a crystal that really has none."], "caution": "Some of these results are doubtful; see the notes after them.", "structure": {"cell": {"a": 6.226, "b": 6.582, "c": 11.727, "alpha": 79.23, "beta": 82.77, "gamma": 60.38}, "sites": [["Mn", "1a", 0, 0, 0], ["C", "2i", 0.018, 0.9569, 0.7533], ["C", "2i", 0.1428, 0.0946, 0.7168], ["C", "2i", 0.1814, 0.158, 0.5979], ["C", "2i", 0.1542, 0.2525, 0.1407], ["C", "2i", 0.1719, 0.2484, 0.2702], ["C", "2i", 0.2376, 0.1567, 0.801], ["C", "2i", 0.3122, 0.2789, 0.5611], ["C", "2i", 0.3731, 0.2776, 0.761], ["C", "2i", 0.4093, 0.3366, 0.6436], ["O", "2i", 0.0394, 0.1233, 0.3283], ["O", "2i", 0.2124, 0.1025, 0.9133], ["N", "1e", 0.5, 0.5, 0], ["N", "2i", 0.0421, 0.1018, 0.1408], ["N", "2i", 0.3266, 0.6272, 0.0529], ["H", "2i", 0.0358, 0.4293, 0.0964], ["H", "2i", 0.1077, 0.1093, 0.5351], ["H", "2i", 0.0795, 0.4223, 0.2972], ["H", "2i", 0.3409, 0.3257, 0.4692], ["H", "2i", 0.3333, 0.1805, 0.0942], ["H", "2i", 0.36, 0.1476, 0.3002], ["H", "2i", 0.4513, 0.319, 0.8252], ["H", "2i", 0.5155, 0.4285, 0.6155]], "relaxed_in": "r²SCAN+rVV10", "starting_structure": "a measured one from the Crystallography Open Database"}, "values": {"has_imaginary_modes": null, "highest_frequency_cm-1": 3199, "optical_frequencies_at_gamma_cm-1": [45, 50, 58, 98, 110, 112, 126, 128, 131, 135, 139, 153, 158, 184, 186, 194, 210, 218, 229, 238, 240, 243, 250, 303, 305, 313, 318, 324, 361, 392, 412, 419, 442, 457, 462, 539, 540, 573, 579, 625, 630, 643, 653, 672, 680, 695, 696, 756, 760, 762, 763, 783, 788, 853, 856, 875, 876, 887, 893, 937, 939, 954, 957, 967, 977, 996, 999, 1000, 1001, 1049, 1052, 1061, 1062, 1096, 1099, 1121, 1122, 1160, 1163, 1177, 1183, 1210, 1210, 1249, 1254, 1275, 1281, 1288, 1290, 1312, 1315, 1360, 1363, 1363, 1374, 1374, 1420, 1421, 1462, 1465, 1489, 1489, 1498, 1499, 1512, 1515, 1565, 1571, 1617, 1620, 1634, 1651, 2100, 3063, 3064, 3096, 3096, 3115, 3115, 3149, 3149, 3157, 3157, 3161, 3162, 3183, 3184, 3197, 3199], "frequencies_at_zone_boundary_cm-1": {"q = (0, 0, 1/2)": [17, 29, 30, 50, 51, 65, 87, 99, 118, 127, 129, 129, 132, 144, 153, 153, 185, 186, 192, 212, 222, 229, 234, 237, 244, 251, 305, 307, 312, 317, 322, 363, 391, 416, 420, 444, 458, 465, 539, 539, 575, 579, 625, 629, 643, 653, 676, 679, 694, 696, 758, 760, 762, 763, 783, 788, 852, 856, 875, 880, 887, 893, 937, 941, 954, 958, 967, 977, 996, 999, 1000, 1001, 1048, 1054, 1060, 1062, 1097, 1099, 1121, 1122, 1161, 1163, 1177, 1183, 1210, 1210, 1249, 1254, 1279, 1280, 1288, 1292, 1313, 1317, 1362, 1363, 1363, 1374, 1377, 1420, 1421, 1465, 1466, 1489, 1492, 1498, 1499, 1514, 1515, 1566, 1570, 1618, 1620, 1650, 1651, 2103, 3063, 3064, 3096, 3096, 3115, 3115, 3148, 3150, 3157, 3157, 3161, 3162, 3183, 3184, 3197, 3199], "q = (1/2, 0, 1/2)": [26, 59, 68, 72, 75, 83, 84, 101, 111, 121, 126, 147, 156, 161, 163, 169, 173, 191, 207, 214, 214, 223, 230, 242, 254, 255, 292, 294, 316, 318, 330, 361, 388, 411, 420, 440, 458, 465, 541, 543, 573, 579, 625, 629, 643, 652, 674, 682, 696, 697, 759, 761, 762, 768, 783, 784, 852, 856, 873, 878, 888, 894, 936, 939, 954, 958, 969, 972, 995, 999, 1001, 1002, 1049, 1053, 1061, 1062, 1098, 1100, 1121, 1122, 1161, 1165, 1174, 1186, 1210, 1210, 1250, 1254, 1277, 1279, 1284, 1290, 1310, 1311, 1361, 1363, 1364, 1372, 1376, 1424, 1425, 1466, 1466, 1489, 1493, 1497, 1498, 1510, 1510, 1565, 1569, 1617, 1620, 1632, 1639, 2120, 3063, 3064, 3096, 3096, 3115, 3116, 3148, 3150, 3157, 3157, 3161, 3162, 3183, 3184, 3197, 3198], "q = (0, 1/2, 0)": [30, 46, 60, 68, 69, 80, 88, 107, 115, 117, 124, 158, 165, 167, 167, 176, 177, 189, 204, 212, 214, 223, 224, 240, 246, 250, 295, 297, 317, 319, 334, 362, 390, 414, 419, 441, 455, 460, 539, 542, 574, 578, 625, 630, 643, 652, 675, 677, 697, 698, 757, 758, 764, 769, 784, 785, 852, 857, 875, 877, 888, 893, 937, 938, 954, 958, 969, 973, 996, 999, 1000, 1002, 1050, 1053, 1061, 1062, 1098, 1101, 1121, 1122, 1160, 1165, 1175, 1185, 1210, 1210, 1250, 1253, 1276, 1280, 1287, 1288, 1308, 1312, 1362, 1362, 1364, 1373, 1377, 1423, 1425, 1464, 1467, 1492, 1493, 1496, 1500, 1509, 1511, 1566, 1568, 1617, 1619, 1633, 1640, 2119, 3063, 3064, 3096, 3096, 3115, 3116, 3149, 3149, 3157, 3157, 3161, 3162, 3183, 3184, 3198, 3198], "q = (1/2, 1/2, 0)": [31, 48, 55, 59, 68, 69, 81, 91, 101, 117, 119, 125, 150, 151, 160, 173, 176, 179, 195, 210, 222, 224, 224, 232, 246, 248, 293, 295, 320, 330, 337, 361, 388, 410, 421, 441, 454, 461, 542, 543, 572, 579, 625, 629, 643, 653, 674, 682, 697, 698, 751, 759, 763, 775, 781, 782, 852, 856, 875, 875, 889, 889, 937, 939, 954, 958, 970, 970, 996, 998, 1000, 1001, 1051, 1053, 1062, 1062, 1099, 1104, 1121, 1122, 1162, 1163, 1182, 1184, 1210, 1210, 1249, 1254, 1276, 1280, 1287, 1288, 1306, 1311, 1362, 1363, 1364, 1373, 1380, 1428, 1432, 1468, 1468, 1488, 1493, 1499, 1503, 1509, 1514, 1566, 1571, 1616, 1619, 1632, 1642, 2099, 3063, 3064, 3096, 3096, 3115, 3115, 3149, 3150, 3157, 3157, 3161, 3162, 3182, 3184, 3198, 3198], "q = (1/2, 1/2, 1/2)": [31, 52, 52, 67, 67, 75, 81, 91, 99, 120, 120, 125, 149, 149, 155, 176, 176, 178, 192, 211, 221, 224, 226, 232, 247, 247, 292, 296, 318, 332, 335, 362, 386, 411, 423, 440, 455, 460, 542, 543, 574, 577, 625, 629, 643, 651, 678, 679, 696, 698, 751, 758, 764, 775, 781, 782, 852, 857, 874, 877, 889, 889, 935, 941, 954, 959, 970, 970, 996, 999, 999, 1002, 1050, 1053, 1062, 1062, 1101, 1102, 1121, 1122, 1162, 1163, 1182, 1183, 1210, 1210, 1249, 1254, 1277, 1280, 1285, 1290, 1306, 1310, 1362, 1363, 1363, 1372, 1381, 1428, 1432, 1465, 1471, 1488, 1491, 1502, 1503, 1511, 1512, 1566, 1570, 1617, 1619, 1630, 1643, 2099, 3063, 3064, 3096, 3096, 3115, 3115, 3148, 3150, 3157, 3157, 3161, 3162, 3183, 3184, 3198, 3198], "q = (1/2, 0, 0)": [35, 54, 54, 74, 77, 78, 89, 102, 114, 121, 126, 148, 156, 160, 166, 169, 174, 192, 209, 210, 213, 220, 232, 242, 252, 253, 293, 294, 316, 319, 330, 361, 388, 412, 419, 441, 457, 464, 541, 543, 573, 578, 625, 629, 643, 652, 676, 680, 696, 697, 758, 761, 762, 768, 783, 784, 852, 856, 875, 876, 888, 893, 938, 938, 955, 957, 969, 972, 996, 998, 1002, 1002, 1049, 1053, 1061, 1062, 1098, 1101, 1121, 1122, 1161, 1165, 1174, 1186, 1210, 1211, 1250, 1253, 1275, 1280, 1286, 1288, 1309, 1312, 1361, 1363, 1364, 1372, 1376, 1423, 1426, 1465, 1466, 1489, 1494, 1495, 1499, 1508, 1510, 1566, 1568, 1617, 1619, 1633, 1639, 2120, 3063, 3064, 3096, 3096, 3115, 3116, 3149, 3149, 3157, 3157, 3161, 3162, 3183, 3184, 3197, 3198], "q = (0, 1/2, 1/2)": [50, 57, 58, 61, 74, 80, 86, 100, 114, 120, 124, 154, 165, 167, 167, 174, 177, 189, 204, 214, 216, 222, 224, 242, 246, 250, 294, 298, 317, 318, 334, 362, 390, 412, 421, 442, 456, 459, 539, 542, 573, 579, 625, 630, 643, 651, 672, 680, 696, 698, 756, 759, 763, 768, 783, 785, 852, 857, 873, 879, 888, 894, 937, 938, 954, 959, 970, 973, 996, 998, 1001, 1002, 1049, 1053, 1061, 1062, 1099, 1100, 1121, 1122, 1160, 1165, 1175, 1185, 1210, 1210, 1250, 1253, 1276, 1280, 1285, 1289, 1309, 1312, 1362, 1362, 1364, 1373, 1376, 1423, 1425, 1464, 1467, 1490, 1494, 1498, 1498, 1509, 1511, 1565, 1569, 1617, 1619, 1633, 1640, 2119, 3063, 3064, 3096, 3096, 3115, 3116, 3148, 3150, 3157, 3157, 3161, 3162, 3183, 3184, 3198, 3198]}, "dispersion_cm-1": {"(ζ, 0, 0)": {"ζ = 0": [0, 0, 0, 46, 50, 58, 98, 110, 120, 127, 128, 131, 135, 153, 158, 171, 184, "…", 3162, 3183, 3184, 3197, 3199], "ζ = 1/4*": [22, 33, 52, 57, 65, 75, 92, 95, 121, 124, 127, 140, 142, 156, 163, "…", 3162, 3183, 3184, 3197, 3199], "ζ = 1/2": [35, 53, 54, 74, 77, 78, 89, 102, 114, 121, 126, 148, 156, 160, 166, "…", 3162, 3183, 3184, 3197, 3198]}, "(0, ζ, 0)": {"ζ = 0": [0, 0, 0, 46, 50, 58, 98, 110, 121, 127, 128, 131, 135, 151, 158, 171, 184, "…", 3162, 3183, 3184, 3197, 3199], "ζ = 1/4*": [19, 39, 51, 55, 58, 70, 89, 108, 116, 123, 126, 145, 147, 156, 163, "…", 3162, 3183, 3184, 3197, 3199], "ζ = 1/2": [30, 46, 60, 68, 69, 80, 88, 107, 115, 117, 124, 158, 165, 167, 167, 176, "…", 3162, 3183, 3184, 3197, 3198]}, "(0, 0, ζ)": {"ζ = 0": [0, 0, 0, 45, 50, 58, 99, 110, 112, 127, 128, 131, 135, 140, 153, 158, 184, "…", 3162, 3183, 3184, 3197, 3199], "ζ = 1/4*": [11, 18, 31, 38, 55, 61, 93, 103, 116, 127, 128, 130, 133, 142, 153, "…", 3162, 3183, 3184, 3197, 3199], "ζ = 1/2": [17, 29, 30, 50, 51, 65, 87, 99, 118, 127, 129, 129, 132, 144, 153, "…", 3162, 3183, 3184, 3197, 3199]}}, "density_of_states": {"bin_width_cm-1": 200, "percent_of_modes": [14, 11, 7, 11, 11, 10, 11, 9, 3, 0, 1, 0, 0, 0, 0, 12]}, "mean_frequency_cm-1": 1099, "mean_frequency_by_element_cm-1": {"Mn": 269, "C": 865, "O": 543, "N": 668, "H": 1689}, "debye_temperature_of_the_mean_frequency_K": 2109, "widest_gap_cm-1": 938, "branch_groups": [{"branches": 26, "range_cm-1": [0, 255], "kinetic_energy_percent": {"C": 44, "N": 24, "O": 18}}, {"branches": 5, "range_cm-1": [290, 337], "kinetic_energy_percent": {"C": 44, "H": 24, "N": 14, "O": 11}}, {"branches": 1, "range_cm-1": [361, 365], "kinetic_energy_percent": {"Mn": 66, "C": 23}}, {"branches": 1, "range_cm-1": [386, 392], "kinetic_energy_percent": {"C": 66, "O": 18}}, {"branches": 2, "range_cm-1": [410, 423], "kinetic_energy_percent": {"C": 47, "O": 27, "N": 13}}, {"branches": 1, "range_cm-1": [440, 445], "kinetic_energy_percent": {"C": 48, "O": 21, "Mn": 12, "H": 11}}, {"branches": 2, "range_cm-1": [454, 465], "kinetic_energy_percent": {"C": 61, "H": 16, "O": 13}}, {"branches": 2, "range_cm-1": [539, 543], "kinetic_energy_percent": {"C": 69, "H": 26}}, {"branches": 2, "range_cm-1": [572, 582], "kinetic_energy_percent": {"C": 63, "O": 26}}, {"branches": 2, "range_cm-1": [625, 630], "kinetic_energy_percent": {"N": 50, "C": 27, "O": 20}}, {"branches": 1, "range_cm-1": [643, 644], "kinetic_energy_percent": {"N": 99}}, {"branches": 1, "range_cm-1": [651, 654], "kinetic_energy_percent": {"C": 56, "O": 30}}, {"branches": 2, "range_cm-1": [672, 683], "kinetic_energy_percent": {"C": 77, "O": 12}}, {"branches": 2, "range_cm-1": [694, 698], "kinetic_energy_percent": {"C": 74, "H": 15}}, {"branches": 4, "range_cm-1": [751, 775], "kinetic_energy_percent": {"C": 40, "H": 38, "O": 15}}, {"branches": 2, "range_cm-1": [781, 788], "kinetic_energy_percent": {"C": 72, "H": 24}}, {"branches": 2, "range_cm-1": [852, 857], "kinetic_energy_percent": {"H": 74, "C": 14}}, {"branches": 2, "range_cm-1": [873, 880], "kinetic_energy_percent": {"C": 63, "O": 27}}, {"branches": 2, "range_cm-1": [887, 894], "kinetic_energy_percent": {"H": 65, "C": 34}}, {"branches": 2, "range_cm-1": [935, 943], "kinetic_energy_percent": {"C": 66, "O": 25}}, {"branches": 2, "range_cm-1": [953, 959], "kinetic_energy_percent": {"C": 56, "N": 19, "O": 15}}, {"branches": 2, "range_cm-1": [967, 977], "kinetic_energy_percent": {"H": 72, "C": 27}}, {"branches": 4, "range_cm-1": [995, 1002], "kinetic_energy_percent": {"H": 49, "C": 42}}, {"branches": 2, "range_cm-1": [1048, 1054], "kinetic_energy_percent": {"N": 44, "C": 27, "H": 18, "O": 10}}, {"branches": 2, "range_cm-1": [1060, 1063], "kinetic_energy_percent": {"C": 54, "H": 37}}, {"branches": 2, "range_cm-1": [1096, 1104], "kinetic_energy_percent": {"C": 62, "H": 19, "O": 15}}, {"branches": 2, "range_cm-1": [1121, 1122], "kinetic_energy_percent": {"H": 60, "C": 35}}, {"branches": 2, "range_cm-1": [1160, 1167], "kinetic_energy_percent": {"H": 67, "C": 27}}, {"branches": 2, "range_cm-1": [1174, 1187], "kinetic_energy_percent": {"H": 83, "C": 15}}, {"branches": 2, "range_cm-1": [1209, 1211], "kinetic_energy_percent": {"H": 89}}, {"branches": 2, "range_cm-1": [1249, 1254], "kinetic_energy_percent": {"H": 90}}, {"branches": 4, "range_cm-1": [1275, 1292], "kinetic_energy_percent": {"H": 50, "C": 45}}, {"branches": 2, "range_cm-1": [1306, 1317], "kinetic_energy_percent": {"C": 62, "H": 26, "O": 12}}, {"branches": 3, "range_cm-1": [1360, 1364], "kinetic_energy_percent": {"H": 42, "N": 35, "C": 19}}, {"branches": 2, "range_cm-1": [1371, 1381], "kinetic_energy_percent": {"C": 68, "H": 21, "O": 11}}, {"branches": 2, "range_cm-1": [1420, 1432], "kinetic_energy_percent": {"C": 68, "H": 24}}, {"branches": 2, "range_cm-1": [1462, 1471], "kinetic_energy_percent": {"C": 58, "H": 34}}, {"branches": 6, "range_cm-1": [1488, 1516], "kinetic_energy_percent": {"H": 69, "C": 29}}, {"branches": 2, "range_cm-1": [1565, 1571], "kinetic_energy_percent": {"C": 85, "H": 12}}, {"branches": 2, "range_cm-1": [1616, 1621], "kinetic_energy_percent": {"C": 77, "N": 13}}, {"branches": 2, "range_cm-1": [1630, 1652], "kinetic_energy_percent": {"C": 80, "N": 13}}, {"branches": 1, "range_cm-1": [2099, 2125], "kinetic_energy_percent": {"N": 100}}, {"branches": 2, "range_cm-1": [3063, 3064], "kinetic_energy_percent": {"H": 95}}, {"branches": 2, "range_cm-1": [3096, 3097], "kinetic_energy_percent": {"H": 95}}, {"branches": 2, "range_cm-1": [3115, 3116], "kinetic_energy_percent": {"H": 91}}, {"branches": 2, "range_cm-1": [3148, 3150], "kinetic_energy_percent": {"H": 92}}, {"branches": 4, "range_cm-1": [3157, 3162], "kinetic_energy_percent": {"H": 91}}, {"branches": 2, "range_cm-1": [3182, 3184], "kinetic_energy_percent": {"H": 92}}, {"branches": 2, "range_cm-1": [3197, 3199], "kinetic_energy_percent": {"H": 91}}], "zero_point_energy_meV_per_atom": 204.5, "vibrational_free_energy_meV_per_atom": {"50 K": 204, "100 K": 203, "200 K": 198, "298 K": 190, "600 K": 146, "1000 K": 51}, "vibrational_entropy_J_per_K_mol_atoms": {"50 K": 1.1, "100 K": 2.9, "200 K": 6.4, "298 K": 9.6, "600 K": 18.2, "1000 K": 27.2}, "isochoric_heat_capacity_J_per_K_mol_atoms": {"50 K": 1.7, "100 K": 3.7, "200 K": 6.6, "298 K": 9.2, "600 K": 15.6, "1000 K": 19.7}, "isochoric_specific_heat_at_298_K_J_per_g_K": 0.966, "mean_on_site_force_constant_N_per_m": {"Mn": 336, "C": 794, "O": 427, "N": 661, "H": 231}, "rms_displacement_along_one_axis_at_298_K_Å": null, "rms_displacement_along_one_axis_at_0_K_Å": null, "rms_displacement_by_axis_at_298_K_Å": null}, "ground_state": {"method": "r²SCAN+rVV10", "program": "dft", "energy_above_hull_meV_per_atom": 254, "magnetic_order": "antiferromagnetic"}, "notes_on_the_results": {"notes": ["The mode of 17 cm⁻¹ at q = (0, 0, 1/2) is within the calculation's noise of zero, and so might be imaginary.", "The optical frequencies at Γ are without the shift of the longitudinal modes, which takes none above the highest.", "The zone's boundary is listed only where a wave doubles the cell. The softest mode there has 36% of its kinetic energy on C, 23% on N, 21% on Mn and 16% on O.", "A mode at Γ or on the zone's boundary is too soft, beside the calculation's noise, to be sure of its frequency or that it's real, so the displacements are unsettled and may be far off, and the sums at 50 to 200 K are less sure than the rest.", "The forces are those of its calculated antiferromagnetic order at 0 K.", "The remaining notes are on the crystal's structure and ground state.", "Its volume ends 6% smaller than in the measured structure from which it began. The calculation leaves out thermal and zero-point expansion."]}, "run_times": {"this_property": ["r²SCAN+rVV10 single point, 612 runs (spin-polarised): from 25 s (88 atoms, 48 k-points) to 6.8 min (176 atoms, 24 k-points) on 16 vCPUs, summing to 14 h.", "PBEsol+U single point, 2 runs (88 atoms, 12 k-points, spin-polarised): 13 to 14 s each on 16 vCPUs (AMD EPYC).", "PBEsol+U search for the lowest filling of the orbitals (88 atoms, 6 k-points, spin-polarised, light settings): 17 s on 16 vCPUs (AMD EPYC).", "PBEsol+U relaxation, 2 runs (88 atoms, spin-polarised): 35 s (54 k-points, 2 steps) and 82 s (12 k-points, 17 steps) on 16 vCPUs (AMD EPYC).", "PBEsol+U single point with band energies, 2 runs (88 atoms, 54 k-points, spin-polarised): 78 s (bands at 83 k-points) and 2.5 min (bands at 45 k-points) on 16 vCPUs.", "PBEsol+U DFPT permittivity and Born charges with their ground state (88 atoms, 20 k-points, further k-points of its own for the field's response, spin-polarised): 2.2 min on 16 vCPUs (AMD EPYC).", "phonopy, phonon spectrum and thermal properties from given force constants (44 atoms): 35 s on 4 vCPUs (AMD EPYC).", "phonopy, phonon density of states from given force constants (44 atoms): 13 s on 4 vCPUs (AMD EPYC).", "phonopy, phonon dispersion from given force constants (44 atoms): 4 s on 4 vCPUs (AMD EPYC).", "Together these used 226 vCPU-hours."]}}